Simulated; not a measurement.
{"formula": "In2UI4Cl2", "space_group": "C2/m", "property": "refractive index and optical absorption", "method": {"name": "r²SCAN+rVV10 by independent particles, moved to HSE06's gap, without excitons, local fields, phonons or spin–orbit coupling", "program": "dft", "known_error": "We have no test on magnets, and in our tests on 54 other crystals with direct gaps over 1.2 eV, it missed the refractive index measured below the gap by 3% on average."}, "notes": ["Spin–orbit coupling, which is left out, splits a partly filled f shell, and may change the gap and this spectrum markedly.", "The onsets share the error of HSE06's gap. We have no test on such magnets, and in our tests on four magnetic dioxides of actinides HSE06 missed the measured gap by 0.3 eV on average.", "Coordinates of k are in the reciprocal axes of the conventional cell.", "The remaining notes are on the crystal's structure and ground state.", "A partly filled 5f shell has several states in r²SCAN, and a calculation can end in one that is up to 0.1 eV per atom above the lowest, with another gap and another ranking of the magnetic orders.", "The ground state's moments on uranium are the spins alone, without the orbital moments that spin–orbit coupling brings. The real moments on uranium, and their order, may be quite different, or they may vanish.", "r²SCAN puts the filled 5f levels of uranium too high and the empty ones too low, so the real gap may be much wider than r²SCAN's, as it was by 1.5 to 2 eV in our tests of three dioxides.", "With spin–orbit coupling a gap in r²SCAN+rVV10 is usually too narrow, so it needn't be nearer the real one than the gap without.", "r²SCAN+rVV10 can choose the wrong magnetic order, or give one to a crystal that really has none."], "caution": "The crystal's structure or ground state is in some doubt; see the notes after the results.", "values": {"refractive_index_at_long_wavelengths": 2.16, "electronic_permittivity": 4.67, "refractive_index_at_589_nm": 2.27, "refractive_index_at_589_nm_by_polarisation": {"perpendicular to the ab plane": 2.22, "along a": 2.29, "along b": 2.3}, "birefringence_at_long_wavelengths": 0.066, "birefringence_at_589_nm": 0.077, "abbe_number": null, "onset_of_direct_absorption_at_1_per_μm_eV": 2.45, "onset_above_band_gap_eV": 0.15, "onset_of_direct_absorption_at_10_per_μm_eV": 4.14, "direct_absorption_at_589_nm_per_μm": 0, "efficiency_of_an_ideal_solar_cell_0.5_μm_thick_by_direct_absorption_percent": 7.8}, "structure": {"cell": {"a": 12.997, "b": 8.243, "c": 6.379, "beta": 97.96}, "sites": [["In", "4i", 0.3181, 0, 0.7693], ["U", "2a", 0, 0, 0], ["I", "8j", 0.1129, 0.2594, 0.7814], ["Cl", "4i", 0.1499, 0, 0.3019]], "relaxed_in": "r²SCAN+rVV10", "starting_structure": "a calculated one from the Alexandria database"}, "ground_state": {"method": "r²SCAN+rVV10", "program": "dft", "energy_above_hull_meV_per_atom": 91, "magnetic_order": "ferromagnetic", "kind_of_order_is_decided_in_this_method": false}, "notes_on_the_results": {"notes": ["Every transition is moved up by 1.39 eV, which makes the least direct gap 2.43 eV, as in HSE06. The band gap in HSE06 is 2.30 eV, and without phonons nothing is absorbed between the two.", "The transition across r²SCAN+rVV10's least direct gap, at the zone-boundary point k = (1, 0, −0.5), is forbidden or nearly so: its Kane energy 2|p|²/m is under 0.01 eV. The first transition at that point whose mean Kane energy is 1 eV or more lies 2.57 eV higher.", "Some polarisation reaches 1 per μm at 2.44 eV, and at 2.60 eV all of them do, a spread of 0.16 eV. The first polarisation lies at 41° from c and the last at 12° from a, 69° apart.", "Up to 9 eV, the mean ε₂, smoothed by 0.1 eV, has peaks of 0.27 at 2.6 eV, 0.84 at 3.6 eV and 9.1 at 6.3 eV.", "The mean index rises by 0.0895 from 656 to 486 nm, for an Abbe number of 14.2, which doesn't count, since the crystal absorbs at or near those wavelengths.", "Sunlight (AM1.5G) offers 8.9 mA/cm² above the band gap of 2.30 eV, of which a film 500 nm thick on a mirror, with no reflection at its front, absorbs 4.3 by direct transitions. With only the radiative loss of a perfect absorber with that gap, a film's efficiency would be 7.8%. That is as uncertain as the absorption near the edge.", "The shift exceeds the gap that it corrects, so the strength of the absorption near the edge is uncertain. Where that absorption is strong, the index is uncertain too, even at long wavelengths. In a magnet one shift for all transitions is crude, and those within an ion's own shell, which colour many such crystals, are missing. Local fields would lower the index and the absorption most for light polarised perpendicular to its layers. In our tests on four layered semiconductors, that index less the one within the layers was 0.2 to 0.6 too high, so a large birefringence may be half the real one, and a small one many times too small or of the wrong sign. With uranium, spin–orbit coupling could lower the edge by anything from almost nothing to about 1.2 eV, and no value from this spectrum is corrected for that. If p, d or f levels of uranium and I form a band edge, spin–orbit coupling mixes them, which can brighten a weak or forbidden transition, though not one that parity forbids, and can shrink the spread between polarisations. r²SCAN+rVV10 misplaces the f levels of uranium, so the transitions from or to them are unreliable.", "The remaining notes are on the crystal's structure and ground state.", "The crystal's relaxation moved far from the starting structure.", "The magnetic order is undecided, since the lowest states are too close to rank with confidence.", "The gap depends on the order: in r²SCAN+rVV10 and on the same k-points, another state, with opposed spins and no net moment, has a gap that is 0.09 eV wider."]}, "run_times": {"this_property": ["HSE06 single point with band energies, 2 runs (9 atoms, 36 k-points, bands at 4 k-points, spin-polarised): 7.3 min to 2.6 h each on 16 vCPUs (Intel Xeon).", "PBEsol+U single point, 2 runs (9 atoms, 9 k-points, spin-polarised): 21 to 51 s each on 4 vCPUs (Intel Xeon).", "PBEsol+U search for the lowest filling of the orbitals (9 atoms, 9 k-points, spin-polarised, light settings): 4.7 min on 4 vCPUs (Intel Xeon).", "r²SCAN+rVV10 single point with independent-particle optics, 2 runs (9 atoms, 144 k-points, spin-polarised): 91 s (1 k-point for the optics, 28 empty bands) and 5.9 min (70 empty bands, k·p interpolation between the k-points) on 16 vCPUs.", "Together these used 45 vCPU-hours."]}}